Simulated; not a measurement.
{"formula": "CsGeBr3", "space_group": "Pm-3m", "property": "point defect", "of": {"defect": "Br vacancy"}, "method": {"name": "r²SCAN+rVV10 supercell at one k-point, searched from several starting structures in PBEsol, corrected for its size, and set against HSE06's band edges", "program": "VASP 6.6.1, with our DFT code for the band edges and the permittivity, and pydefect 0.10.1 for the correction", "known_error": "Seven anion vacancies' levels were 0.6 eV from measured ones on average; formation energies were 0.5 eV off for Schottky and Frenkel pairs, nearly all in halides, and a like calculation of neutral oxygen vacancies was 0.8 eV off."}, "notes": ["Only the nearest neighbours are listed, so longer bonds may be left out.", "The remaining notes are on the crystal's structure and ground state.", "A real form can lie above another if it is made at high pressure or temperature. DFT can also misrank two forms, as r²SCAN puts rutile above anatase, and hcp Co above bcc."], "caution": "Some of these results are doubtful; see the notes after them.", "structure": {"cell": {"a": 5.493}, "sites": [["Cs", "1a", 0, 0, 0], ["Ge", "1b", 0.5, 0.5, 0.5], ["Br", "3c", 0, 0.5, 0.5]], "relaxed_in": "r²SCAN+rVV10", "starting_structure": "a calculated one from the Materials Project"}, "values": {"host_band_gap_eV": 0.88, "stable_charges": [1, -1], "transition_levels": [{"charges": "+1/-1", "above_valence_band_eV": 0.55, "below_conduction_band_eV": 0.33}], "formation_energy_with_fermi_level_at_valence_band_top_eV": {"+1": 0.68, "0": 1.5, "-1": 1.78}, "formation_energy_with_fermi_level_in_mid_gap_eV": 1.12, "growth_for_these_energies": {"chemical_potentials_from_elements_at_0_K_eV": {"Br": -1.02}, "in_equilibrium_with": ["elemental Ge", "solid CsBr from the Materials Project"]}, "capture_of_a_carrier": {"charge_before": 0, "captures": "electron", "zero_phonon_line_eV": 0.6, "relaxation_energy_eV": 0.91, "mean_phonon_energy_meV": 5, "huang_rhys_factor": 191.5, "classical_barrier_to_nonradiative_capture_eV": 0.03, "emission_peak_if_radiative_eV": null, "emission_width_at_300_K_eV": null}}, "ground_state": {"method": "r²SCAN+rVV10", "program": "our DFT code", "energy_above_hull_meV_per_atom": 8, "magnetic_order": "none"}, "notes_on_the_results": {"notes": ["By its imaginary polar vibration the perfect crystal would distort at 0 K, and these numbers are for the undistorted form.", "Charges from +1 to −1 were calculated, in a supercell of 50 atoms whose images lie 12.3 Å apart. There, at one mean-value k-point, away from Γ, VASP relaxed eight defect structures with PBEsol, and then, with r²SCAN+rVV10, the best at each charge that the defect held. A relaxation stops, often at its first step in the second functional, once it is predicted to gain under 4 meV more in the first or 8 meV in the second, and that gain is counted. One that runs out of steps may have up to 50 meV left. The size correction (after Kumagai and Oba) uses a static permittivity taken as over 200. In our DFT code's perturbation theory with r²SCAN a polar vibration is imaginary, at 102i cm⁻¹, so the crystal has no static permittivity of its own, and that vibration is taken as real and very soft.", "Aligned by the mean electrostatic potential, HSE06's valence-band top lies 0.13 eV below r²SCAN+rVV10's, and its conduction-band bottom 0.17 eV above r²SCAN+rVV10's, whose gap is 0.57 eV with the supercell's settings. Unless it is said below, a deep level stays put while those edges move, so its depth changes by that edge's shift.", "The level (+1/−1) takes more than one electron at once (negative U), and there the charge 0 lies 0.27 eV higher.", "At a charge of +1, its 2 nearest Ge (at first 2.75 Å away) move by under 0.05 Å on average. At a charge of −1, one Ge atom nearby moves 1.4 Å towards the site, and then has 2 Br at 2.52 Å and 1 Ge at 2.80 Å, while one other Ge atom moves 1.3 Å towards the site.", "By these energies the crystal can't form from Br₂ at 1000 K and 1 bar (−1.08 eV for Br), so the growth that needs the least of that gas is taken, whether or not it is the best.", "At a charge of 0 the defect can capture an electron from the conduction-band bottom, which frees 0.60 eV. The atoms then move, by 18.0 amu^½ Å in mass-weighted distance, and give 0.91 eV to phonons, which is more than that, so it gives off no light. Of that relaxation, 0.06 eV is the correction for the cell's size, mostly for the ions' polarisation beyond it. The motion and its forces are only those within the cell. By the forces that set off that motion, the phonons' mean energy is 5 meV, and so the Huang–Rhys factor is 191. The two states' parabolas cross 0.03 eV up, which is the classical barrier to capture without light. Any error in HSE06's gap passes into these energies. This capture is at the level (0/−1), 0.27 eV above the valence-band top and 0.60 eV below the conduction-band bottom. That isn't among the levels above, since the state at a charge of 0 misses being stable by 0.27 eV where it comes nearest. In that state, with one unpaired electron and 72% of the atoms' spin on four Ge, its 2 nearest Ge (at first 2.75 Å away) move about 0.15 Å inwards. Stiff modes rule the phonons' mean energy, so the Huang–Rhys factor is a lower bound. In our tests in GaN, this method's emission peaks were 0.15 to 0.9 eV too low.", "The remaining notes are on the crystal's structure and ground state.", "The crystal lies 8 meV per atom above another structure of this formula, one from the Materials Project in space group R3m.", "At its size, the gap in r²SCAN+rVV10 is typically 20 to 40% too narrow, by our tests, and can be under half the real one."]}, "run_times": {"this_property": ["Our DFT code, r²SCAN single point, 2 runs (5 atoms): 6 s (54 k-points) and 6 s (256 k-points) on 4 vCPUs (AMD EPYC).", "Our DFT code, r²SCAN single point with band energies, 2 runs (5 atoms, 128 k-points): 4 s (bands at 2 k-points) and 7 s (bands at 48 k-points) on 4 vCPUs (AMD EPYC).", "Our DFT code, HSE06 single point with band energies (5 atoms, 5×5×5 k-mesh, bands at 1 k-point): 19 s on 16 vCPUs (AMD EPYC).", "Our DFT code, r²SCAN single point with band energies (5 atoms, 108 k-points, bands at 4 k-points): 6 s on 4 vCPUs (Intel Xeon).", "Our DFT code, r²SCAN DFPT Γ-point phonons, permittivity and Born charges with their ground state (5 atoms, 256 k-points, 11×11×11 k-mesh for the density and further k-points of its own for the field's response): 29 s on 16 vCPUs (AMD EPYC).", "pydefect, finite-size charge corrections, 9 runs: 2 s each on 4 vCPUs (AMD EPYC), summing to 18 s.", "Its runs, timed or not, include those on the perfect crystal, and any on an element, but not those behind its hull of competing phases."]}}